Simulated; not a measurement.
{"formula": "NH4Zn(NH3)PO4", "space_group": "P2_1/c", "property": "spin–orbit splittings at the band edges", "method": {"name": "r²SCAN with spin–orbit coupling", "program": "dft", "known_error": "In our tests on 11 semiconductors with no atom heavier than tellurium, r²SCAN's split-off energies were typically 5% under the measured ones (in Carrier and Wei, arXiv:cond-mat/0403409), while its gaps are usually too narrow, and its spin splittings have had only one test against measurement (Sakano et al., arXiv:1205.3005)."}, "notes": ["The bands, and so the gap, were made self-consistent with spin–orbit coupling, with no atom moved.", "The crystal has an inversion, which with time reversal keeps every level twofold, so no band's spins are split.", "Coordinates of k are in the reciprocal axes of the conventional cell.", "The remaining notes are on the crystal's structure and ground state.", "The gap in r²SCAN+rVV10 is typically 20 to 30% too narrow, by our tests."], "values": {"r²SCAN_gap_without_the_coupling_eV": 4.87, "r²SCAN_gap_with_the_coupling_eV": 4.87, "valence_top_at": "near k = (0.5, 0, −0.46)", "conduction_bottom_at": "Γ", "valence_spin_splitting_meV": 0, "valence_spin_splitting_coefficient_α_eV_Å": 0, "conduction_spin_splitting_meV": 0, "conduction_spin_splitting_coefficient_α_eV_Å": 0}, "structure": {"cell": {"a": 5.129, "b": 6.155, "c": 16.262, "beta": 90.86}, "sites": [["Zn", "4e", 0.1922, 0.2243, 0.445], ["P", "4e", 0.3126, 0.0271, 0.6154], ["O", "4e", 0.1729, 0.6842, 0.0884], ["O", "4e", 0.2159, 0.2242, 0.5638], ["O", "4e", 0.2597, 0.0796, 0.7065], ["O", "4e", 0.3921, 0.0008, 0.3941], ["N", "4e", 0.2242, 0.531, 0.7227], ["N", "4e", 0.2709, 0.5207, 0.3995], ["H", "4e", 0.059, 0.5587, 0.7577], ["H", "4e", 0.1289, 0.6324, 0.4125], ["H", "4e", 0.2121, 0.6212, 0.6689], ["H", "4e", 0.2347, 0.1352, 0.2108], ["H", "4e", 0.2819, 0.5134, 0.3369], ["H", "4e", 0.3903, 0.572, 0.7556], ["H", "4e", 0.4423, 0.5876, 0.42]], "relaxed_in": "r²SCAN+rVV10", "starting_structure": "a measured one from the Crystallography Open Database"}, "ground_state": {"method": "r²SCAN+rVV10", "program": "dft", "energy_above_hull_meV_per_atom": 0, "magnetic_order": "none"}, "notes_on_the_results": {"notes": ["Without the coupling, neither edge is a threefold level that lies clear of the other bands, so no split-off energy is given."]}, "run_times": {"this_property": ["r²SCAN single point, 2 runs (60 atoms): 9 s (18 k-points) and 14 s (80 k-points) on 16 vCPUs (AMD EPYC).", "r²SCAN single point with band energies, 2 runs (60 atoms, 18 k-points): 13 s (bands at 25 k-points) and 24 s (bands at 57 k-points) on 16 vCPUs (AMD EPYC).", "r²SCAN+SOC single point with band energies (60 atoms, 18 k-points, with a search for the band edges over many further k-points): 28 s on 16 vCPUs (AMD EPYC).", "Together these used 23 vCPU-minutes."]}}